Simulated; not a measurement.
{"material": "Si₀.₆₂₅Ge₀.₃₇₅/Si₀.₇₅Ge₀.₂₅ on Si(001)", "family": "junctions of silicon, germanium and tin", "design": {"substrate": "Si", "face": "001", "first": "Si0.625Ge0.375", "second": "Si0.75Ge0.25"}, "junction": "Si₀.₆₂₅Ge₀.₃₇₅/Si₀.₇₅Ge₀.₂₅ on Si(001)", "substrate": "Si", "face": "001", "method": "VASP. Each layer is strained to the substrate's lattice and relaxed in r²SCAN+rVV10. Its band edges are HSE06's, plus the shift that spin–orbit coupling gives the valence edge in r²SCAN. A superlattice of the two, relaxed in r²SCAN, lines them up. An alloy's conduction edge is the centre of its lowest unfolded valley. Its valence edge comes from the centre of its cell's three top levels, split again by the standard three-band formula, with its parents' calculated splitting under this strain and the cell's own strength of spin–orbit coupling.", "check_against_measurements": {"summary": "Against 19 measured junctions on (001), the barrier for holes missed by 0.10 eV on average, which passed narrowly. Most were measured by only one laboratory each, 17 have pure silicon as one side, and only three differ in tin, by up to 10%. The four barriers for electrons all join silicon to alloys with at most 35% germanium, so those in germanium-rich or tin alloys are unchecked, as are junctions of germanium with its tin alloys, the (110) face and the gaps.", "properties": {"barrier for holes": {"bar": "met", "least_change_taken_as_resolved": "0.2 eV"}, "barrier for electrons": {"bar": "missed, with only four measured junctions against the six needed, though those were 0.05 eV off on average", "least_change_taken_as_resolved": "0.2 eV"}}}, "limits": "The atoms are at rest and the interfaces abrupt. Each layer is taken as coherent and uniform, whether or not it could be grown so. This method's gaps are mostly too small, by up to about 0.3 eV in cubic III–V compounds, 0.5 in cubic II–VI ones and 0.9 in ZnO, so it can close a narrow gap that is really open. Against the centre of the top levels in cells of 256 atoms, in r²SCAN without spin–orbit coupling, an alloy's valence edge was mostly within 0.04 eV, but up to 0.12 too low in alloys of very unlike anions, whose highest, partly localised level lay up to 0.18 above it. The small cell also mixes the valleys, so the conduction edge can lie 0.3 eV above the cell's lowest level, and is then uncertain by about 0.1.", "definition": "A barrier is the step in energy that a carrier meets in passing from the first layer into the second, as the mean of the superlattice's two interfaces. For electrons it is the second layer's conduction edge less the first's, and for holes the first layer's valence edge less the second's.", "barriers_eV": {"HSE06": {"electrons": -0.048, "holes": 0.117}, "HSE06 with spin–orbit coupling": {"electrons": -0.048, "holes": 0.127}}, "alignment_as_calculated": "of type II, with electrons in the second layer and holes in the first, whose edges lie 0.81 eV apart, though its smaller barrier is near enough to zero for the method's error to change the type", "first_layer": {"material": "Si0.625Ge0.375", "cell": "one special quasirandom structure of 32 atoms", "unstrained_a_by_Vegards_law_A": 5.514, "mean_strain_in_plane_percent": -1.49, "strain_along_growth_axis_percent": 0.84, "mean_tensile_stress_in_plane_GPa": -2.4, "mean_bond_lengths_A": {"Ge–Ge": 2.42, "Si–Ge": 2.379, "Si–Si": 2.345}, "band_gap_eV": {"HSE06": 0.906, "HSE06 with spin–orbit coupling": 0.856}, "HSE06_valleys_above_conduction_edge_eV": {"Δ": [0.0, 0.0, 0.19], "X": [0.15, 0.13, 0.27], "L": [0.74, 0.75, 0.74, 0.75], "Γ": [2.08]}, "splitting_of_top_two_valence_bands_from_its_parents_under_this_strain_eV": 0.073, "small_cells_own_highest_level_above_the_valence_edge_eV": -0.003, "structure_before_relaxing": {"cell_A": [[7.682, 0.0, 0.0], [0.0, 7.682, 0.0], [0.0, 0.0, 11.184]], "symbols": ["Si", "Si", "Si", "Si", "Si", "Si", "Si", "Ge", "Si", "Si", "Si", "Si", "Si", "Si", "Ge", "Ge", "Ge", "Si", "Si", "Si", "Ge", "Si", "Ge", "Ge", "Ge", "Ge", "Ge", "Si", "Ge", "Ge", "Si", "Si"], "positions_A": [[0.0, 0.0, 0.699], [1.92, 0.0, 2.097], [1.92, 1.92, 3.495], [0.0, 1.92, 4.893], [0.0, 0.0, 6.291], [1.92, 0.0, 7.689], [1.92, 1.92, 9.087], [0.0, 1.92, 10.485], [0.0, 3.841, 0.699], [1.92, 3.841, 2.097], [1.92, 5.762, 3.495], [0.0, 5.762, 4.893], [0.0, 3.841, 6.291], [1.92, 3.841, 7.689], [1.92, 5.762, 9.087], [0.0, 5.762, 10.485], [3.841, 0.0, 0.699], [5.762, 0.0, 2.097], [5.762, 1.92, 3.495], [3.841, 1.92, 4.893], [3.841, 0.0, 6.291], [5.762, 0.0, 7.689], [5.762, 1.92, 9.087], [3.841, 1.92, 10.485], [3.841, 3.841, 0.699], [5.762, 3.841, 2.097], [5.762, 5.762, 3.495], [3.841, 5.762, 4.893], [3.841, 3.841, 6.291], [5.762, 3.841, 7.689], [5.762, 5.762, 9.087], [3.841, 5.762, 10.485]]}, "structure_after_relaxing": {"cell_A": [[7.682, 0.0, 0.0], [0.0, 7.682, 0.0], [0.0, 0.0, 11.121]], "symbols": ["Si", "Si", "Si", "Si", "Si", "Si", "Si", "Ge", "Si", "Si", "Si", "Si", "Si", "Si", "Ge", "Ge", "Ge", "Si", "Si", "Si", "Ge", "Si", "Ge", "Ge", "Ge", "Ge", "Ge", "Si", "Ge", "Ge", "Si", "Si"], "positions_A": [[0.009, 0.004, 0.747], [1.897, -0.006, 2.121], [1.91, 1.916, 3.475], [0.004, 1.912, 4.871], [0.007, -0.002, 6.251], [1.895, 0.022, 7.629], [1.903, 1.916, 8.988], [0.039, 1.915, 10.455], [0.029, 3.839, 0.722], [1.897, 3.848, 2.121], [1.906, 5.766, 3.481], [0.036, 5.767, 4.891], [0.026, 3.84, 6.225], [1.894, 3.817, 7.628], [1.93, 5.765, 9.01], [-0.017, 5.769, 10.461], [3.835, -0.021, 0.726], [5.787, 0.024, 2.102], [5.772, 1.896, 3.501], [3.838, 1.91, 4.82], [3.834, 0.003, 6.246], [5.786, -0.028, 7.626], [5.778, 1.896, 9.016], [3.804, 1.914, 10.397], [3.811, 3.865, 0.697], [5.786, 3.815, 2.1], [5.775, 5.787, 3.508], [3.806, 5.769, 4.841], [3.811, 3.836, 6.216], [5.786, 3.872, 7.624], [5.753, 5.787, 9.038], [3.857, 5.772, 10.404]]}}, "second_layer": {"material": "Si0.75Ge0.25", "cell": "one special quasirandom structure of 32 atoms", "unstrained_a_by_Vegards_law_A": 5.486, "mean_strain_in_plane_percent": -0.98, "strain_along_growth_axis_percent": 0.56, "mean_tensile_stress_in_plane_GPa": -1.6, "mean_bond_lengths_A": {"Ge–Ge": 2.42, "Si–Ge": 2.38, "Si–Si": 2.348}, "band_gap_eV": {"HSE06": 0.975, "HSE06 with spin–orbit coupling": 0.935}, "HSE06_valleys_above_conduction_edge_eV": {"Δ": [0.0, 0.0, 0.12], "X": [0.1, 0.12, 0.21], "L": [0.86, 0.87, 0.86, 0.87], "Γ": [2.13]}, "splitting_of_top_two_valence_bands_from_its_parents_under_this_strain_eV": 0.054, "small_cells_own_highest_level_above_the_valence_edge_eV": -0.001, "structure_before_relaxing": {"cell_A": [[7.682, 0.0, 0.0], [0.0, 7.682, 0.0], [0.0, 0.0, 11.074]], "symbols": ["Si", "Si", "Si", "Ge", "Ge", "Si", "Si", "Si", "Si", "Si", "Si", "Si", "Ge", "Si", "Ge", "Si", "Si", "Si", "Si", "Si", "Ge", "Si", "Si", "Si", "Si", "Ge", "Ge", "Si", "Si", "Ge", "Si", "Si"], "positions_A": [[0.0, 0.0, 0.692], [1.92, 0.0, 2.076], [1.92, 1.92, 3.461], [0.0, 1.92, 4.845], [0.0, 0.0, 6.229], [1.92, 0.0, 7.614], [1.92, 1.92, 8.998], [0.0, 1.92, 10.382], [0.0, 3.841, 0.692], [1.92, 3.841, 2.076], [1.92, 5.762, 3.461], [0.0, 5.762, 4.845], [0.0, 3.841, 6.229], [1.92, 3.841, 7.614], [1.92, 5.762, 8.998], [0.0, 5.762, 10.382], [3.841, 0.0, 0.692], [5.762, 0.0, 2.076], [5.762, 1.92, 3.461], [3.841, 1.92, 4.845], [3.841, 0.0, 6.229], [5.762, 0.0, 7.614], [5.762, 1.92, 8.998], [3.841, 1.92, 10.382], [3.841, 3.841, 0.692], [5.762, 3.841, 2.076], [5.762, 5.762, 3.461], [3.841, 5.762, 4.845], [3.841, 3.841, 6.229], [5.762, 3.841, 7.614], [5.762, 5.762, 8.998], [3.841, 5.762, 10.382]]}, "structure_after_relaxing": {"cell_A": [[7.682, 0.0, 0.0], [0.0, 7.682, 0.0], [0.0, 0.0, 11.033]], "symbols": ["Si", "Si", "Si", "Ge", "Ge", "Si", "Si", "Si", "Si", "Si", "Si", "Si", "Ge", "Si", "Ge", "Si", "Si", "Si", "Si", "Si", "Ge", "Si", "Si", "Si", "Si", "Ge", "Ge", "Si", "Si", "Ge", "Si", "Si"], "positions_A": [[0.004, 0.008, 0.696], [1.928, -0.003, 2.059], [1.948, 1.92, 3.406], [0.002, 1.912, 4.779], [0.003, -0.018, 6.235], [1.925, 0.024, 7.614], [1.925, 1.92, 8.973], [0.011, 1.918, 10.343], [0.024, 3.835, 0.669], [1.924, 3.845, 2.053], [1.925, 5.763, 3.429], [0.031, 5.769, 4.81], [0.024, 3.858, 6.206], [1.948, 3.817, 7.593], [1.928, 5.762, 8.978], [-0.015, 5.765, 10.369], [3.837, 0.003, 0.69], [5.754, 0.023, 2.045], [5.732, 1.9, 3.431], [3.836, 1.936, 4.802], [3.838, 0.006, 6.212], [5.757, -0.003, 7.631], [5.759, 1.901, 8.999], [3.832, 1.914, 10.348], [3.818, 3.839, 0.665], [5.759, 3.816, 2.037], [5.758, 5.783, 3.456], [3.81, 5.745, 4.829], [3.817, 3.833, 6.185], [5.732, 3.844, 7.61], [5.755, 5.782, 9.005], [3.857, 5.769, 10.373]]}}, "superlattice_before_relaxing": {"cell_A": [[7.682, 0.0, 0.0], [0.0, 7.682, 0.0], [0.0, 0.0, 33.231]], "symbols": ["Si", "Si", "Si", "Si", "Si", "Si", "Si", "Ge", "Si", "Si", "Si", "Si", "Si", "Si", "Ge", "Ge", "Ge", "Si", "Si", "Si", "Ge", "Si", "Ge", "Ge", "Ge", "Ge", "Ge", "Si", "Ge", "Ge", "Si", "Si", "Si", "Si", "Si", "Si", "Si", "Si", "Si", "Si", "Ge", "Si", "Si", "Si", "Ge", "Ge", "Ge", "Si", "Si", "Si", "Si", "Ge", "Ge", "Si", "Si", "Si", "Si", "Si", "Si", "Si", "Ge", "Si", "Ge", "Si", "Si", "Si", "Si", "Si", "Ge", "Si", "Si", "Si", "Si", "Ge", "Ge", "Si", "Si", "Ge", "Si", "Si", "Si", "Si", "Si", "Ge", "Si", "Si", "Si", "Si", "Si", "Si", "Si", "Si", "Si", "Ge", "Ge", "Si"], "positions_A": [[0.009, 0.004, 0.747], [1.897, 7.676, 2.121], [1.91, 1.916, 3.475], [0.004, 1.912, 4.871], [0.007, 7.68, 6.251], [1.895, 0.022, 7.629], [1.903, 1.916, 8.988], [0.039, 1.915, 10.455], [0.029, 3.839, 0.722], [1.897, 3.848, 2.121], [1.906, 5.766, 3.481], [0.036, 5.767, 4.891], [0.026, 3.84, 6.225], [1.894, 3.817, 7.628], [1.93, 5.765, 9.01], [7.665, 5.769, 10.461], [3.835, 7.661, 0.726], [5.787, 0.024, 2.102], [5.772, 1.896, 3.501], [3.838, 1.91, 4.82], [3.834, 0.003, 6.246], [5.786, 7.654, 7.626], [5.778, 1.896, 9.016], [3.804, 1.914, 10.397], [3.811, 3.865, 0.697], [5.786, 3.815, 2.1], [5.775, 5.787, 3.508], [3.806, 5.769, 4.841], [3.811, 3.836, 6.216], [5.786, 3.872, 7.624], [5.753, 5.787, 9.038], [3.857, 5.772, 10.404], [0.009, 0.004, 11.868], [1.897, 7.676, 13.242], [1.91, 1.916, 14.596], [0.004, 1.912, 15.992], [0.029, 3.839, 11.843], [1.897, 3.848, 13.242], [1.906, 5.766, 14.602], [0.036, 5.767, 16.012], [3.835, 7.661, 11.847], [5.787, 0.024, 13.222], [5.772, 1.896, 14.622], [3.838, 1.91, 15.941], [3.811, 3.865, 11.818], [5.786, 3.815, 13.221], [5.775, 5.787, 14.629], [3.806, 5.769, 15.962], [0.004, 0.008, 17.377], [1.928, 7.679, 18.74], [1.948, 1.92, 20.088], [0.002, 1.912, 21.461], [0.003, 7.664, 22.916], [1.925, 0.024, 24.295], [1.925, 1.92, 25.654], [0.011, 1.918, 27.024], [0.024, 3.835, 17.351], [1.924, 3.845, 18.734], [1.925, 5.763, 20.11], [0.031, 5.769, 21.491], [0.024, 3.858, 22.887], [1.948, 3.817, 24.274], [1.928, 5.762, 25.66], [7.667, 5.765, 27.05], [3.837, 0.003, 17.372], [5.754, 0.023, 18.726], [5.732, 1.9, 20.113], [3.836, 1.936, 21.483], [3.838, 0.006, 22.894], [5.757, 7.679, 24.313], [5.759, 1.901, 25.68], [3.832, 1.914, 27.029], [3.818, 3.839, 17.346], [5.759, 3.816, 18.719], [5.758, 5.783, 20.137], [3.81, 5.745, 21.51], [3.817, 3.833, 22.866], [5.732, 3.844, 24.291], [5.755, 5.782, 25.687], [3.857, 5.769, 27.055], [0.004, 0.008, 28.41], [1.928, 7.679, 29.774], [1.948, 1.92, 31.121], [0.002, 1.912, 32.494], [0.024, 3.835, 28.384], [1.924, 3.845, 29.767], [1.925, 5.763, 31.143], [0.031, 5.769, 32.524], [3.837, 0.003, 28.405], [5.754, 0.023, 29.759], [5.732, 1.9, 31.146], [3.836, 1.936, 32.516], [3.818, 3.839, 28.379], [5.759, 3.816, 29.752], [5.758, 5.783, 31.17], [3.81, 5.745, 32.543]]}, "superlattice_after_relaxing": {"cell_A": [[7.682, 0.0, 0.0], [0.0, 7.682, 0.0], [0.0, 0.0, 33.231]], "symbols": ["Si", "Si", "Si", "Si", "Si", "Si", "Si", "Ge", "Si", "Si", "Si", "Si", "Si", "Si", "Ge", "Ge", "Ge", "Si", "Si", "Si", "Ge", "Si", "Ge", "Ge", "Ge", "Ge", "Ge", "Si", "Ge", "Ge", "Si", "Si", "Si", "Si", "Si", "Si", "Si", "Si", "Si", "Si", "Ge", "Si", "Si", "Si", "Ge", "Ge", "Ge", "Si", "Si", "Si", "Si", "Ge", "Ge", "Si", "Si", "Si", "Si", "Si", "Si", "Si", "Ge", "Si", "Ge", "Si", "Si", "Si", "Si", "Si", "Ge", "Si", "Si", "Si", "Si", "Ge", "Ge", "Si", "Si", "Ge", "Si", "Si", "Si", "Si", "Si", "Ge", "Si", "Si", "Si", "Si", "Si", "Si", "Si", "Si", "Si", "Ge", "Ge", "Si"], "positions_A": [[0.015, -0.016, 0.721], [1.894, 7.687, 2.111], [1.902, 1.915, 3.476], [-0.001, 1.912, 4.867], [0.006, 7.677, 6.243], [1.894, 0.023, 7.623], [1.902, 1.916, 8.986], [0.039, 1.915, 10.461], [0.036, 3.856, 0.694], [1.894, 3.835, 2.111], [1.909, 5.765, 3.46], [0.037, 5.767, 4.875], [0.026, 3.843, 6.216], [1.893, 3.817, 7.621], [1.93, 5.765, 9.008], [7.663, 5.77, 10.466], [3.827, 7.69, 0.708], [5.788, 0.018, 2.079], [5.779, 1.895, 3.478], [3.842, 1.91, 4.804], [3.834, 0.004, 6.237], [5.787, 7.653, 7.621], [5.78, 1.896, 9.014], [3.803, 1.914, 10.397], [3.803, 3.832, 0.678], [5.789, 3.82, 2.077], [5.771, 5.787, 3.495], [3.803, 5.769, 4.83], [3.811, 3.834, 6.207], [5.787, 3.874, 7.619], [5.753, 5.787, 9.036], [3.858, 5.772, 10.403], [0.007, 0.004, 11.879], [1.901, 7.672, 13.248], [1.918, 1.916, 14.593], [0.017, 1.911, 15.984], [0.028, 3.84, 11.853], [1.9, 3.853, 13.249], [1.909, 5.768, 14.62], [0.032, 5.772, 16.025], [3.835, 7.659, 11.849], [5.782, 0.027, 13.234], [5.763, 1.895, 14.642], [3.823, 1.913, 15.974], [3.811, 3.868, 11.82], [5.783, 3.813, 13.234], [5.772, 5.788, 14.641], [3.809, 5.769, 15.993], [0.014, 0.011, 17.381], [1.933, 7.684, 18.744], [1.953, 1.921, 20.092], [-0.003, 1.913, 21.452], [0.002, 7.665, 22.915], [1.927, 0.025, 24.298], [1.927, 1.921, 25.66], [0.011, 1.92, 27.027], [0.035, 3.831, 17.343], [1.927, 3.839, 18.734], [1.927, 5.761, 20.106], [0.031, 5.769, 21.485], [0.023, 3.858, 22.885], [1.95, 3.816, 24.275], [1.93, 5.761, 25.665], [7.665, 5.763, 27.053], [3.826, 0.002, 17.352], [5.748, 0.019, 18.708], [5.728, 1.901, 20.093], [3.842, 1.937, 21.482], [3.84, 0.006, 22.893], [5.756, 7.679, 24.318], [5.757, 1.901, 25.687], [3.832, 1.914, 27.042], [3.806, 3.84, 17.325], [5.755, 3.821, 18.696], [5.756, 5.783, 20.127], [3.811, 5.744, 21.508], [3.819, 3.834, 22.866], [5.73, 3.845, 24.296], [5.753, 5.781, 25.694], [3.859, 5.769, 27.067], [0.003, 0.008, 28.406], [1.917, 7.676, 29.775], [1.936, 1.915, 31.121], [0.017, 1.913, 32.542], [0.024, 3.835, 28.39], [1.919, 3.846, 29.778], [1.913, 5.767, 31.154], [0.036, 5.769, 32.572], [3.839, 0.004, 28.422], [5.766, 0.025, 29.77], [5.747, 1.895, 31.169], [3.825, 1.91, 32.503], [3.819, 3.839, 28.396], [5.764, 3.814, 29.771], [5.771, 5.788, 31.187], [3.808, 5.77, 32.532]]}, "run_times": ["r²SCAN+rVV10 relaxation of a strained layer in VASP, 2 runs (32 atoms): 1,002 to 1,399 s each on 16 vCPUs (Intel Xeon).", "r²SCAN and HSE06 levels of a strained layer in VASP, 2 runs (32 atoms): 1,385 to 1,446 s each on 16 vCPUs (AMD EPYC).", "r²SCAN levels of a strained layer, without and with spin–orbit coupling, in VASP, 2 runs (32 atoms): 451 to 461 s each on 16 vCPUs (Intel Xeon).", "r²SCAN relaxation of the superlattice in VASP (96 atoms): 1,230 s on 60 vCPUs (Intel Xeon)."]}